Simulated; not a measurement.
{"formula": "MnWO4", "space_group": "P2/c", "property": "shifts of the vibrations at Γ with pressure", "method": {"name": "harmonic modes at Γ, from force constants by displacements in r²SCAN+U, in cells with 2% less and more volume, with the shape and atoms relaxed, in the same magnetic order", "program": "The DFT code, with our own scripts for the modes and their slopes", "known_error": "We haven't tested a magnet's slopes against measurement, but in 14 insulators without moments, half of 62 measured slopes, all under 10 cm⁻¹ per GPa, were met within 0.4."}, "notes": ["A Grüneisen parameter is −d ln ν/d ln V, and a slope is that times the frequency over the bulk modulus, both at zero pressure and 0 K.", "In our tests, two codes' Grüneisen parameters differed by up to 0.15 for lines above 170 cm⁻¹, and mostly by up to 0.4 for those from 90 to 150, and none under 90 was compared. For a line near 90 cm⁻¹ that pressure softens fast, they were −5.9 and −4.4.", "Polar modes are taken at their transverse frequencies.", "The cell's angles change too, so the axes' changes needn't add up to the volume's.", "The values leave out spin–orbit coupling.", "The remaining notes are on the crystal's structure and ground state.", "In our tests on oxides of divalent Mn or Ni, the gap in r²SCAN with a U was mostly too narrow, by up to 1.8 eV.", "r²SCAN+U can choose the wrong magnetic order, or give one to a crystal that really has none."], "structure": {"cell": {"a": 4.824, "b": 5.772, "c": 5, "beta": 91.1}, "sites": [["Mn", "2e", 0, 0.1816, 0.25], ["W", "2f", 0.5, 0.6799, 0.25], ["O", "4g", 0.2483, 0.1263, 0.6048], ["O", "4g", 0.2898, 0.3969, 0.0578]], "relaxed_in": "r²SCAN+U (U = 1.7 eV on Mn and 3 eV on W)", "starting_structure": "a measured one from the Crystallography Open Database"}, "values": {"highest_mode_slope_cm-1_per_GPa": 2.2, "highest_mode_gruneisen_parameter": 0.34, "least_gruneisen_parameter_of_modes_from_50_cm-1": -0.22, "modes": [{"frequency_cm-1": 90, "symmetry": "Bg", "allowed_in": "Raman", "gruneisen_parameter": 2.9, "slope_cm-1_per_GPa": 1.9, "kinetic_energy_and_motion": "W 82%"}, {"frequency_cm-1": 131, "symmetry": "Ag", "allowed_in": "Raman", "gruneisen_parameter": 0.9, "slope_cm-1_per_GPa": 0.8, "kinetic_energy_and_motion": "W 52%, Mn 39%"}, {"frequency_cm-1": 150, "symmetry": "Bu", "allowed_in": "infrared", "gruneisen_parameter": 0.5, "slope_cm-1_per_GPa": 0.5, "kinetic_energy_and_motion": "O 48%, Mn 44%"}, {"frequency_cm-1": 164, "symmetry": "Bg", "allowed_in": "Raman", "gruneisen_parameter": 2.1, "slope_cm-1_per_GPa": 2.5, "kinetic_energy_and_motion": "Mn 51%, W 39%"}, {"frequency_cm-1": 169, "symmetry": "Bg", "allowed_in": "Raman", "gruneisen_parameter": 0.4, "slope_cm-1_per_GPa": 0.5, "kinetic_energy_and_motion": "O 79%, Mn 19%"}, {"frequency_cm-1": 172, "symmetry": "Au", "allowed_in": "infrared", "gruneisen_parameter": 3.35, "slope_cm-1_per_GPa": 4.2, "kinetic_energy_and_motion": "Mn 81%"}, {"frequency_cm-1": 182, "symmetry": "Bg", "allowed_in": "Raman", "gruneisen_parameter": 0.79, "slope_cm-1_per_GPa": 1.0, "kinetic_energy_and_motion": "Mn 71%, W 20%"}, {"frequency_cm-1": 197, "symmetry": "Bu", "allowed_in": "infrared", "gruneisen_parameter": 2.2, "slope_cm-1_per_GPa": 3.1, "kinetic_energy_and_motion": "Mn 73%, O 17%"}, {"frequency_cm-1": 209, "symmetry": "Ag", "allowed_in": "Raman", "gruneisen_parameter": 2.88, "slope_cm-1_per_GPa": 4.4, "kinetic_energy_and_motion": "Mn 59%, W 33%"}, {"frequency_cm-1": 242, "symmetry": "Bu", "allowed_in": "infrared", "gruneisen_parameter": -0.22, "slope_cm-1_per_GPa": -0.4, "kinetic_energy_and_motion": "O 81%, W 16%"}, {"frequency_cm-1": 265, "symmetry": "Ag", "allowed_in": "Raman", "gruneisen_parameter": 0.38, "slope_cm-1_per_GPa": 0.7, "kinetic_energy_and_motion": "O 95%"}, {"frequency_cm-1": 270, "symmetry": "Bu", "allowed_in": "infrared", "gruneisen_parameter": 1.15, "slope_cm-1_per_GPa": 2.2, "kinetic_energy_and_motion": "O 83%"}, {"frequency_cm-1": 279, "symmetry": "Bg", "allowed_in": "Raman", "gruneisen_parameter": 1.34, "slope_cm-1_per_GPa": 2.7, "kinetic_energy_and_motion": "W 34%, Mn 34%, O 32%"}, {"frequency_cm-1": 285, "symmetry": "Bu", "allowed_in": "infrared", "gruneisen_parameter": 1.36, "slope_cm-1_per_GPa": 2.8, "kinetic_energy_and_motion": "O 53%, Mn 33%"}, {"frequency_cm-1": 297, "symmetry": "Bg", "allowed_in": "Raman", "gruneisen_parameter": 0.69, "slope_cm-1_per_GPa": 1.5, "kinetic_energy_and_motion": "O 86%"}, {"frequency_cm-1": 311, "symmetry": "Au", "allowed_in": "infrared", "gruneisen_parameter": 0.35, "slope_cm-1_per_GPa": 0.8, "kinetic_energy_and_motion": "O 99%"}, {"frequency_cm-1": 332, "symmetry": "Ag", "allowed_in": "Raman", "gruneisen_parameter": 0.81, "slope_cm-1_per_GPa": 2.0, "kinetic_energy_and_motion": "O 99%"}, {"frequency_cm-1": 341, "symmetry": "Au", "allowed_in": "infrared", "gruneisen_parameter": 0.25, "slope_cm-1_per_GPa": 0.6, "kinetic_energy_and_motion": "O 86%"}, {"frequency_cm-1": 361, "symmetry": "Bg", "allowed_in": "Raman", "gruneisen_parameter": 1.77, "slope_cm-1_per_GPa": 4.6, "kinetic_energy_and_motion": "O 90%"}, {"frequency_cm-1": 401, "symmetry": "Ag", "allowed_in": "Raman", "gruneisen_parameter": 0.51, "slope_cm-1_per_GPa": 1.5, "kinetic_energy_and_motion": "O 97%"}, {"frequency_cm-1": 418, "symmetry": "Au", "allowed_in": "infrared", "gruneisen_parameter": 1.02, "slope_cm-1_per_GPa": 3.1, "kinetic_energy_and_motion": "O 99%"}, {"frequency_cm-1": 443, "symmetry": "Bu", "allowed_in": "infrared", "gruneisen_parameter": 1.6, "slope_cm-1_per_GPa": 5.2, "kinetic_energy_and_motion": "O 97%; stretches W–O"}, {"frequency_cm-1": 488, "symmetry": "Au", "allowed_in": "infrared", "gruneisen_parameter": 1.13, "slope_cm-1_per_GPa": 4.0, "kinetic_energy_and_motion": "O 96%; stretches W–O"}, {"frequency_cm-1": 506, "symmetry": "Bg", "allowed_in": "Raman", "gruneisen_parameter": 0.86, "slope_cm-1_per_GPa": 3.1, "kinetic_energy_and_motion": "O 98%; stretches W–O"}, {"frequency_cm-1": 544, "symmetry": "Ag", "allowed_in": "Raman", "gruneisen_parameter": 0.81, "slope_cm-1_per_GPa": 3.2, "kinetic_energy_and_motion": "O 99%; stretches W–O"}, {"frequency_cm-1": 547, "symmetry": "Bu", "allowed_in": "infrared", "gruneisen_parameter": 0.74, "slope_cm-1_per_GPa": 2.9, "kinetic_energy_and_motion": "O 90%; stretches W–O"}, {"frequency_cm-1": 657, "symmetry": "Au", "allowed_in": "infrared", "gruneisen_parameter": 0.75, "slope_cm-1_per_GPa": 3.6, "kinetic_energy_and_motion": "O 95%; stretches W–O"}, {"frequency_cm-1": 662, "symmetry": "Bg", "allowed_in": "Raman", "gruneisen_parameter": 0.91, "slope_cm-1_per_GPa": 4.4, "kinetic_energy_and_motion": "O 97%; stretches W–O"}, {"frequency_cm-1": 694, "symmetry": "Ag", "allowed_in": "Raman", "gruneisen_parameter": 0.66, "slope_cm-1_per_GPa": 3.3, "kinetic_energy_and_motion": "O 97%; stretches W–O"}, {"frequency_cm-1": 755, "symmetry": "Bu", "allowed_in": "infrared", "gruneisen_parameter": 0.6, "slope_cm-1_per_GPa": 3.3, "kinetic_energy_and_motion": "O 89%; stretches W–O"}, {"frequency_cm-1": 766, "symmetry": "Bg", "allowed_in": "Raman", "gruneisen_parameter": 0.75, "slope_cm-1_per_GPa": 4.2, "kinetic_energy_and_motion": "O 91%; stretches W–O"}, {"frequency_cm-1": 850, "symmetry": "Au", "allowed_in": "infrared", "gruneisen_parameter": 0.42, "slope_cm-1_per_GPa": 2.6, "kinetic_energy_and_motion": "O 99%; stretches W–O"}, {"frequency_cm-1": 872, "symmetry": "Ag", "allowed_in": "Raman", "gruneisen_parameter": 0.34, "slope_cm-1_per_GPa": 2.2, "kinetic_energy_and_motion": "O 96%; stretches W–O"}], "bulk_modulus_GPa": 138, "percent_change_of_axes_for_1_percent_of_volume": {"a": 0.34, "b": 0.45, "c": 0.21}}, "measured": ["The measured highest Raman-active phonon that isn't an LO mode is 885 cm⁻¹, by Raman scattering (quoted by Ruiz-Fuertes et al., arXiv:1107.0160, 2011).", "A measured frequency includes anharmonicity, which a harmonic one leaves out, and a mode that the measurement doesn't see can lie higher.", "Measured: bulk modulus 131 GPa (single crystal, high-pressure single-crystal diffraction of Macavei and Schulz)."], "ground_state": {"method": "r²SCAN+U", "program": "dft", "energy_above_hull_meV_per_atom": 0, "magnetic_order": "antiferromagnetic"}, "notes_on_the_results": {"notes": ["This crystal's measured slopes, matched by symmetry and frequency, are from Ruiz-Fuertes et al. (arXiv:1401.6969). A measured slope is often that of a straight line over several GPa, which can differ much from the slope at zero pressure, and from one experiment to another.", "A separate calculation of its harmonic spectrum, by frozen waves, found no imaginary mode at its own wavevectors."]}, "run_times": {"this_property": ["r²SCAN+U relaxation in a fixed cell, 7 runs (24 atoms, 144 k-points, spin-polarised): from 39 s (4 steps) to 67 s (5 steps) on 16 vCPUs, summing to 6.3 min.", "r²SCAN+U finite-difference Γ-point phonons with their ground state, 3 runs (24 atoms, 75 k-points, spin-polarised): 14 to 18 min each on 16 vCPUs (Intel Xeon), summing to 48 min.", "Together these used 15 vCPU-hours."]}}